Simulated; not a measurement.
{"formula": "BaAg2SiTe2Se2", "space_group": "C2", "property": "Seebeck coefficient against doping and temperature", "of": {"carriers": "holes"}, "method": {"name": "Boltzmann equation at a constant relaxation time, on r²SCAN's bands with spin–orbit coupling and without rVV10", "program": "The DFT code and BoltzTraP2 26.3.1", "known_error": "In our tests on 18 doped crystals with gaps under 1 eV in r²SCAN, it missed 76 measured coefficients by 24 μV/K in the median, and nine in ten by under 100."}, "notes": ["BoltzTraP2 interpolated the bands from 167 k-points that symmetry leaves distinct, and misses further points near the edges by about 1 meV.", "The undoped values hang on the gap, and the coefficient above all on the assumption that electrons and holes have the same relaxation time. At 300 K they hold only for a perfect crystal, since a real one's defects can outnumber so few carriers.", "Each mass is that of one parabolic band with as many holes and the same conductivity or Seebeck coefficient. Those are of the holes alone, and count the undoped crystal's own among them.", "The values without an axis are for grains of all orientations side by side. In so low a symmetry the axes are the conductivity's principal ones, which are found anew at each doping and temperature.", "While one sign of carrier conducts, the coefficient depends on how the relaxation time changes with energy, and not on its length. The second set of values has scattering in proportion to the density of states, which in doped crystals missed measurements by more, nearly always falling short, and sometimes had the wrong sign.", "The highest power factor is sought among the dopings of 10¹⁷ to 10²¹ per cm³ that give the coefficient the carriers' own sign, and leave the Fermi level within 0.5 eV of the gap.", "Doping only moves the Fermi level in the static crystal's bands, which is crude at 10²¹ per cm³. Phonon drag and polarons are left out, and whether the crystal can be so doped or so heated isn't calculated.", "The remaining notes are on the crystal's structure and ground state.", "r²SCAN+rVV10 puts Cu's and Ag's filled d levels too high, so such a compound's gap is typically 0.6 to 1.1 eV too narrow, and can close."], "caution": "Some of these results are doubtful; see the notes after them.", "structure": {"cell": {"a": 10.027, "b": 8.425, "c": 7.299, "beta": 132.49}, "sites": [["Ag", "2a", 0, 0, 0], ["Ag", "2a", 0, 0.3561, 0], ["Ba", "2b", 0, 0.6536, 0.5], ["Si", "2b", 0, 0.1374, 0.5], ["Te", "4c", 0.2028, 0.3061, 0.8869], ["Se", "4c", 0.1829, -0.0114, 0.4885]], "relaxed_in": "r²SCAN+rVV10", "starting_structure": "a calculated one from the Open Quantum Materials Database"}, "values": {"net_doping_per_cm3": [1e+18, 1e+19, 1e+20, 1e+21], "seebeck_coefficient_microvolt_per_K": {"300 K": [371, 184, 55, null], "600 K": [446, 268, 104, null], "900 K": [185, 308, 144, null]}, "seebeck_coefficient_with_scattering_by_density_of_states_microvolt_per_K": {"300 K": [321, 141, 30, null], "600 K": [397, 217, 62, null], "900 K": [199, 254, 91, null]}, "seebeck_coefficient_by_axis_microvolt_per_K": {"best conducting": {"300 K": [371, 184, 55, null], "600 K": [451, 268, 104, null], "900 K": [248, 312, 144, null]}, "second": {"300 K": [371, 184, 55, null], "600 K": [447, 268, 104, null], "900 K": [205, 309, 144, null]}, "third": {"300 K": [370, 183, 55, null], "600 K": [432, 267, 104, null], "900 K": [52, 298, 145, null]}}, "conductivity_over_relaxation_time_1e18_per_ohm_m_s": {"300 K": [0.075, 0.74, 6.7, null], "600 K": [0.073, 0.71, 6.5, null], "900 K": [0.17, 0.69, 6.2, null]}, "conductivity_over_relaxation_time_by_axis_1e18_per_ohm_m_s": {"best conducting": {"300 K": [0.11, 1.1, 10, null], "600 K": [0.11, 1.1, 9.8, null], "900 K": [0.24, 1.0, 9.4, null]}, "second": {"300 K": [0.065, 0.64, 5.8, null], "600 K": [0.063, 0.61, 5.6, null], "900 K": [0.15, 0.59, 5.4, null]}, "third": {"300 K": [0.049, 0.48, 4.3, null], "600 K": [0.048, 0.46, 4.2, null], "900 K": [0.14, 0.45, 4.0, null]}}, "undoped_seebeck_coefficient_microvolt_per_K": {"300 K": 92, "600 K": 52, "900 K": 42}, "undoped_seebeck_coefficient_with_scattering_by_density_of_states_microvolt_per_K": {"300 K": 195, "600 K": 109, "900 K": 89}, "undoped_seebeck_coefficient_by_axis_microvolt_per_K": {"best conducting": {"300 K": 308, "600 K": 172, "900 K": 124}, "second": {"300 K": -244, "600 K": -146, "900 K": -105}, "third": {"300 K": 131, "600 K": 80, "900 K": 67}}, "undoped_conductivity_over_relaxation_time_1e18_per_ohm_m_s": {"300 K": 3.5e-05, "600 K": 0.016, "900 K": 0.16}, "undoped_conductivity_over_relaxation_time_by_axis_1e18_per_ohm_m_s": {"best conducting": {"300 K": 4.4e-05, "600 K": 0.02, "900 K": 0.2}, "second": {"300 K": 3.1e-05, "600 K": 0.014, "900 K": 0.14}, "third": {"300 K": 2.9e-05, "600 K": 0.013, "900 K": 0.13}}, "undoped_carriers_of_each_sign_per_cm3": {"300 K": 250000000000000.0, "600 K": 1.2e+17, "900 K": 1.3e+18}, "fermi_level_below_the_valence_band_top_eV": {"300 K": [-0.05, 0.03, 0.19, null], "600 K": [-0.15, -0.02, 0.17, null], "900 K": [-0.22, -0.09, 0.15, null]}, "conductivity_mass_in_electron_masses": {"300 K": [0.37, 0.38, 0.42, null], "600 K": [0.39, 0.4, 0.43, null], "900 K": [0.42, 0.42, 0.45, null]}, "seebeck_mass_in_electron_masses": {"300 K": [0.38, 0.39, 0.4, null], "600 K": [0.39, 0.39, 0.41, null], "900 K": [0.4, 0.4, 0.42, null]}, "highest_power_factor_over_relaxation_time_1e10_W_per_m_K2_s": {"300 K": 2.7, "600 K": 7.3, "900 K": 13}, "doping_at_that_power_factor_per_cm3": {"300 K": 2e+19, "600 K": 6e+19, "900 K": 1e+20}, "seebeck_coefficient_at_that_power_factor_microvolt_per_K": {"300 K": 130, "600 K": 136, "900 K": 137}, "gap_of_these_bands_eV": 0.53}, "ground_state": {"method": "r²SCAN+rVV10", "program": "dft", "energy_above_hull_meV_per_atom": 39, "magnetic_order": "none"}, "notes_on_the_results": {"notes": ["The undoped crystal's own electrons and holes change the coefficient by 10 μV/K or more up to 10¹⁸ per cm³ at 600 K and up to 10¹⁹ at 900 K, and the second set's often at heavier doping and lower temperature too. Those values hang on the gap, and on giving electrons and holes the same relaxation time. r²SCAN usually makes a gap too narrow. HSE06 gives these bands a gap of 0.93 eV.", "The bands have a gap of 0.53 eV, against a gap of 0.52 eV without spin–orbit coupling.", "Within 0.3 eV of their top, the valence bands have maxima at the zone-boundary point k = (0, 1, 0) (one valley). Here k is in the reciprocal axes of the conventional cell. Valleys with a barrier of under 15 meV between them count as one.", "A null Seebeck coefficient at one doping is where the Fermi level would lie over 0.5 eV beyond the gap, which wasn't calculated."]}, "run_times": {"this_property": ["r²SCAN single point, 2 runs (8 atoms): 11 s (45 k-points) and 25 s (180 k-points) on 4 vCPUs (AMD EPYC).", "r²SCAN single point with band energies (8 atoms, 105 k-points, bands at 150 k-points): 19 s on 16 vCPUs (AMD EPYC).", "r²SCAN single point with band energies (8 atoms, 105 k-points, bands at 5 k-points): 15 s on 4 vCPUs (AMD EPYC).", "r²SCAN+SOC single point with band energies, 3 runs (8 atoms, 100 k-points): from 41 s (bands at 55 k-points) to 87 s (bands at 67 k-points) on 16 vCPUs (Intel Xeon), summing to 3.1 min.", "BoltzTraP2, band interpolation and Boltzmann transport (8 atoms, 6 bands, 167 irreducible k-points): 4 s on 4 vCPUs (Intel Xeon).", "BoltzTraP2, band interpolation and search for valleys (8 atoms, 6 bands, 167 irreducible k-points): 2 s on 4 vCPUs (Intel Xeon).", "Together these used 59 vCPU-minutes."]}}